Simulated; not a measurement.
{"formula": "Pd0.746Pt0.254", "space_group": "Fm-3m", "property": "random alloy", "of": {"alloy": "Pd1-xPtx", "x": 0.254}, "method": {"name": "r²SCAN on a special quasirandom cell of 63 atoms, at 0 K and without the entropy of mixing", "program": "The DFT code, and icet 4.0 for the arrangement", "known_error": "In our tests on eight alloys of two metals, the mixing energy missed the measured or fitted one by 17 meV per atom on average, and by 48 in Cu–Au."}, "notes": ["The cell's spins were started in the ferromagnetic order that was found for Pd. No other start was tried, so a lower state may exist, and a real alloy's spins may be disordered. The mixing energy is taken from each end member's own lowest state, which for Pt has no moments.", "In our tests on metals, r²SCAN made strong magnets' moments 14% too large on average, and gave moments to many that have no magnetic order, which can also shift a mixing energy.", "Spin–orbit coupling is left out, though it is strong on Pt, and can change or remove the moments, and with them the order and any gap.", "The distances are means over each shared site's 12 nearest atoms.", "The formation energy is relative to fcc Pd (ferromagnetic in r²SCAN, unlike the real metal; the moments lower it by about 10 meV per atom) and fcc Pt.", "Our list of phases has no other structure of this formula, so none was compared."], "values": {"mixing_energy_meV_per_atom": -19.6, "interaction_parameter_eV_per_shared_site": -0.103, "formation_energy_eV_per_atom": -0.02, "net_spin_moment_μB_per_atom": 0.41, "mean_sizes_of_spin_moments_in_atomic_spheres_μB": {"Pd": 0.41, "Pt": 0.49}, "density_g_per_cm3": 14.24, "volume_Å3_per_atom": 15.04, "volume_above_vegards_law_percent": -0.1, "mean_nearest_neighbour_distances_Å": {"Pd–Pd": 2.77, "Pd–Pt": 2.77, "Pt–Pt": 2.76}}, "structure": {"cell": {"a": 3.918}, "sites": [[{"Pd": 0.746, "Pt": 0.254}, "4a", 0, 0, 0]], "relaxed_in": "r²SCAN", "starting_structure": "one between the relaxed Pd and Pt, both begun in the structure of Pd, which is a measured one from the Crystallography Open Database"}, "ground_state": {"method": "r²SCAN", "program": "dft", "energy_above_hull_meV_per_atom": 8}, "notes_on_the_results": {"notes": ["Among measured and predicted phases the hull is of Pd3Pt (Cmmm) and Pd5Pt3 (R-3m), and lies 28 meV per atom below the end members in this structure, from which the mixing energy is taken.", "The mixing energy takes the end members on the cell's own k-points, and would be −19.9 meV per atom with them on their usual meshes. In our tests on small cells of metals, the k-points left errors of up to 4 meV per atom in the mixing energy.", "The structure is the supercell's average, in Pd's symmetry, and the atoms lie up to 0.04 Å from its sites. A learned potential took the relaxation's first steps, and DFT finished it."]}, "run_times": {"this_property": ["r²SCAN single point, 17 runs: from 1 s (1 atom, 15×15×15 k-mesh, light settings) to 3.4 min (1 atom, 7,560 k-points, spin-polarised) on 4 vCPUs, summing to 5.4 min.", "r²SCAN single point (63 atoms, 120 k-points, spin-polarised): 82 min on 32 vCPUs (AMD EPYC).", "r²SCAN relaxation, 5 runs (1 atom): from 4 s (18×18×18 k-mesh, 5 steps) to 19 s (24×24×24 k-mesh, spin-polarised, 4 steps) on 4 vCPUs, summing to 48 s.", "r²SCAN relaxation (63 atoms, 48 k-points, spin-polarised, 4 steps): 2.6 h on 16 vCPUs (Intel Xeon).", "r²SCAN single point with band energies, 2 runs (1 atom): 2 s (14×14×14 k-mesh, bands at 376 k-points) and 10 s (24×24×24 k-mesh, bands at 413 k-points, spin-polarised) on 4 vCPUs (Intel Xeon).", "The learned potential PET-MAD, first guess at the structure, which DFT may not use (1 atom): 12 s on 4 vCPUs (Intel Xeon).", "The learned potential PET-OMat, relaxations of the shaken end members, with the choice of their supercell (63 atoms): 39 s on 4 vCPUs (Intel Xeon).", "icet and the learned potential PET-OMat, search for a special quasirandom structure, and its relaxation to start DFT from (63 atoms): 27 s on 4 vCPUs (Intel Xeon).", "Together these used 87 vCPU-hours.", "Its runs, timed or not, include those on its pure end members."]}}